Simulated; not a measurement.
{"formula": "MgIrF6", "space_group": "P312", "property": "altermagnetism and spin splitting", "method": {"name": "r²SCAN", "program": "dft", "known_error": "Its classing of a given order agreed with a second analysis for all 137 antiferromagnets in our tests, so it is as sure as the calculated order and structure."}, "notes": ["In the calculated order, spins are opposed in all of the Ir–Ir pairs at 4.65 Å and in none at 4.85 Å. The real crystal's pattern can be another.", "The values leave out spin–orbit coupling.", "The remaining notes are on the crystal's structure and ground state.", "With spin–orbit coupling a gap in r²SCAN is usually too narrow, so it needn't be nearer the real one than the gap without.", "The magnetic orders were compared without spin–orbit coupling, which is strong on Ir, and can change which is lowest.", "r²SCAN can choose the wrong magnetic order, or give one to a crystal that really has none."], "caution": "The crystal's structure or ground state is in some doubt; see the notes after the results.", "values": {"is_altermagnet": false, "largest_spin_moment_within_a_sphere_μB": 0.51}, "structure": {"cell": {"a": 4.845, "c": 4.651}, "sites": [["Mg", "1a", 0, 0, 0], ["Ir", "1d", "1/3", "2/3", 0.5], ["F", "6l", 0.0136, 0.3413, 0.2513]], "relaxed_in": "r²SCAN", "starting_structure": "a calculated one from the Alexandria database"}, "ground_state": {"method": "r²SCAN", "program": "dft", "energy_above_hull_meV_per_atom": 15, "magnetic_order": "antiferromagnetic"}, "notes_on_the_results": {"notes": ["It isn't an altermagnet, since a translation takes one spin's atoms to the other's, which makes the two spins' bands the same at every k-point. None of the orders that were searched is one.", "The remaining notes are on the crystal's structure and ground state.", "The crystal lies 15 meV per atom above another structure of this formula, one built by analogy with a form of MgRhF₆, in space group R-3.", "Without a U, the gap in r²SCAN of a compound with moments on an open d shell can be several times too narrow.", "Spin–orbit coupling takes the ground state's largest spin moment from 0.51 to 0.32 μB."]}}